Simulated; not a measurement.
{"property": "XPS core-level shifts at a defect", "host": "diamond", "formula": "C", "space_group": "Fd-3m", "defect": "an interstitial O", "symbol": "O_i(0)", "charge": 0, "series": ["Core-level shifts of the host's atoms around an interstitial guest in diamond"], "method": "Every value is calculated by DFT, and not measured, in the plane-wave PAW program VASP 6.6.1. The cell has 216 sites, on a lattice from r²SCAN in our DFT code, with one mean-value k-point, a cutoff of 410 eV and the PAW files C and O. The start is the lowest state of this charge in an earlier search of many sites, shapes and spins, in r²SCAN and HSE06. Its relaxation is in the meta-GGA r²SCAN, as a closed shell. That state's bonds, charges and core levels are used to choose at most three atoms, within 5.5 Å of the defect. On that structure, r²SCAN, the screened hybrid HSE06 and the GGA PBEsol give each one's binding energy as the difference of two total energies (ΔSCF), without and with a whole core hole. Its electron leaves the cell, the valence electrons relax, and the atoms and the other core electrons are held. The hole has no spin, and there is no spin–orbit coupling. Such an energy holds a constant of the PAW file, so only its shift is given, from a reference in the same supercell. Our own code aligns each cell with the perfect one by its far atoms' core levels, and takes out the potential of a charged defect's images, as Kumagai and Oba's point charges (Phys. Rev. B 89, 195205) in the crystal's calculated static permittivity. The warm-ups start from neutral atoms' density, which in a charged cell draws a harmless warning from VASP's mixer (BRMIX).", "definitions": "A positive shift is to a higher binding energy. It's that between two peaks of one sample, with one Fermi level, in the limit of few defects. A defect that moves the Fermi level also moves all the peaks together, which isn't counted. A charged defect's own potential is counted, with no screening by free carriers or by a nearby defect of the other sign. The initial-state part is from the Kohn–Sham core level in the ground state, and the screening part is the rest, which is negative where the electrons screen the hole better than at the reference. The final state is the one that an SCF with a closed shell reached, and there are no satellites, widths or intensities. Few atoms lie beside a dilute defect, so a shift doesn't show that its peak could be seen. A small v is a vacancy.", "lab_check": "This method missed its lab check, whose mark was a mean miss of 25%. On 36 shifts of a host's atom with one or two known bonds changed, r²SCAN's mean miss was 0.63 eV, or 56% of the measured shifts' mean size (59% in HSE06 and 52% in PBEsol). Of the 34 that were measured at 0.3 eV or more, it gave 33 the right sign and 1 almost no shift, but it gave the smaller shift of Si–H in silicon the wrong sign. All are lines of O, C, Si, Ge or As, so no metal's line was checked, and none was measured at a lone defect in a bulk crystal. They are of the same bond at a surface, at an interface or in a film, where its strain, screening and charge differ. Our shift was too large in 13 of the 14 where our defect was charged (mostly O–H), and too small in 15 of the 22 where it was neutral. On 6 shifts between two forms of a guest, mostly in heavily doped or implanted samples, r²SCAN's mean miss was 2.55 eV (89%), with every sign right. Most of that miss is from two shifts in SiO₂ between forms of opposite charge, which it made about 2.5 times too large.", "known_error": "In our tests in r²SCAN, a cell about twice as large moved 35 shifts at 16 charged defects by a mean 0.02 eV (1.5% of their mean size) and at most 0.08, and 12 shifts at 6 neutral ones by a mean 0.04 eV (6%) and at most 0.15, at a deep defect in silicon. A cutoff of 600 eV with harder PAW files for the light elements moved 20 shifts by a mean 0.01 eV (0.7%). Like atoms' core levels in the perfect cells differ by up to 0.04 eV, and mostly by under 0.01, so a shift of under 0.1 eV means little. Searching 47 defects again, with three times the random moves, found a state that was over 0.1 eV lower at 5 of their 154 stable charges (3%), all in oxides.", "notes": ["O's own line isn't given, as this defect is the reference for O's other forms in this crystal.", "With one k-point, atoms that should be alike beside a deep defect in silicon can differ in their places and shifts, and the most shifted of them is the one given. This host has shown the same error."], "lines": [{"line": "C 1s", "atom": "C2", "which": "the C whose bonds the defect changes most, or one of several such, which is on or near a site of its own, 1.3 Å from the nearest part of the defect", "neighbours_in_r²SCAN": "1 O at 1.27 Å and 3 C at 1.48 to 1.54 Å", "against": "the line of C in the perfect crystal", "shift_eV": {"r²SCAN": 0.71, "HSE06": 0.68, "PBEsol": 0.69}, "agreement_between_methods": "The three methods agree on the sign. They span 0.03 eV, or 4% of their mean size.", "parts_in_r²SCAN_eV": {"initial_state": 0.47, "screening": 0.24}, "alignment_and_images_included_in_r²SCAN_eV": 0.06, "reference_sites_in_r²SCAN": [{"neighbours": "4 C at 1.54 Å"}]}, {"line": "C 1s", "atom": "C17", "which": "of the C at and around the defect, the one with the largest negative initial-state shift, which is on or near a site of its own, 3.2 Å from the nearest part of the defect", "neighbours_in_r²SCAN": "4 C at 1.46 to 1.55 Å", "against": "the line of C in the perfect crystal", "shift_eV": {"r²SCAN": -0.25, "HSE06": -0.27, "PBEsol": -0.25}, "agreement_between_methods": "The three methods agree on the sign. They span 0.02 eV, or 8% of their mean size.", "parts_in_r²SCAN_eV": {"initial_state": -0.34, "screening": 0.09}, "alignment_and_images_included_in_r²SCAN_eV": 0.06, "reference_sites_in_r²SCAN": [{"neighbours": "4 C at 1.54 Å"}]}], "structure_in_r²SCAN": {"shape": "One O lies 0.88 Å from a 4-fold site of C, with 2 C at 1.27 Å. Of the host's other atoms, these have drawn apart: C–C from 1.54 to 2.38 Å.", "largest_force_eV_per_Å": 0.02, "triplet_above_the_closed_shell_at_this_structure_and_k_point_eV": 5.0, "nearest_and_most_shifted_atoms": {"columns": "atom, x, y and z (Å from the defect's middle), and initial-state shift (eV; C 1s) from its own site in the perfect crystal, or for one of the defect's own atoms from its reference", "rows": ["O1 0.000 0.000 0.000 –", "C2 -1.002 -0.686 0.371 +0.47", "C3 0.369 0.690 -1.000 +0.47", "C4 0.048 -1.486 1.167 -0.21", "C5 1.164 1.490 0.050 -0.22", "C6 1.113 -0.379 -1.757 -0.30", "C7 -1.758 0.384 1.115 -0.30", "C8 1.926 0.470 0.997 +0.04", "C9 0.995 -0.466 1.928 +0.04", "C10 -1.713 -1.398 -0.718 -0.12", "C11 -0.720 1.402 -1.711 -0.12", "C12 1.899 -1.296 -0.757 +0.13", "C13 -0.759 1.300 1.901 +0.13", "C14 0.985 -2.228 0.159 +0.10", "C15 0.157 2.232 0.987 +0.10", "C16 2.804 -0.428 0.128 -0.05", "C17 -0.789 -2.324 2.015 -0.34", "C18 2.013 2.328 -0.788 -0.34"]}, "primitive_cell_Å": ["0.0000 1.7799 -1.7799", "-1.7799 -1.7799 0.0000", "0.0000 1.7799 1.7799"], "supercell_matrix": [[-3, 0, 3], [-3, 0, -3], [-3, -6, -3]], "nearest_image_Å": 10.7}, "run_times": ["r²SCAN relaxation in VASP, with core levels and a triplet's single point (217 atoms): 361 s on 16 vCPUs (AMD EPYC).", "r²SCAN relaxation of the perfect cell in VASP, with core levels and Bader charges (216 atoms): 156 s on 16 vCPUs (AMD EPYC).", "r²SCAN single point in VASP, and its Bader charges in critic2 (216 atoms): 141 s on 16 vCPUs (AMD EPYC).", "r²SCAN single points without a core hole and with each, in VASP, from a semilocal warm-up, 2 runs (216 to 217 atoms): 201 to 395 s each on 16 vCPUs (AMD EPYC).", "HSE06 single point without a core hole, in VASP, from a semilocal warm-up, 2 runs (216 to 217 atoms): 314 to 385 s each on 16 vCPUs (AMD EPYC).", "HSE06 single point with a core hole, in VASP, from a semilocal warm-up, 3 runs (216 to 217 atoms): 299 to 407 s each on 16 vCPUs (AMD EPYC).", "PBEsol single points without a core hole and with each, in VASP, from a semilocal warm-up, 2 runs (216 to 217 atoms): 156 to 183 s each on 16 vCPUs (AMD EPYC).", "PBEsol single point without a core hole, in VASP, from a semilocal warm-up (216 atoms): 80 s on 16 vCPUs (AMD EPYC)."]}